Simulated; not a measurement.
{"formula": "KCoF3", "space_group": "Pm-3m", "property": "relaxed structure and ground state", "method": {"name": "vdW-DF-cx", "program": "VASP 6.6.1", "in_general": "The crystal is relaxed with density functional theory in VASP, a plane-wave PAW code, using vdW-DF-cx, a nonlocal van der Waals functional, with spin. DFT starts from a learned potential's guess (PET-MAD or PET-OMat) where that lies near the starting structure, and from the starting structure too where the guess goes far. A few collinear magnetic orders are tried wherever a moment survives, and the relaxation keeps the starting symmetry unless such an order lowers it. All this is at 0 K, for perfectly ordered crystals, without zero-point energy, spin–orbit coupling or a Hubbard U. VASP gives the energies, forces and stresses, and our own optimiser moves the atoms and the cell, with the stress corrected for the finite cutoff.", "caveats": ["This functional's exchange is a GGA's, which makes a magnetic insulator's gap far too narrow, or closes it. In our test rev-vdW-DF2 gave NiCl₂ 1.0 eV, where HSE06 gave 4.2."]}, "notes": ["This functional's exchange is a GGA's, which makes a magnetic insulator's gap far too narrow, or closes it. In our test rev-vdW-DF2 gave NiCl₂ 1.0 eV, where HSE06 gave 4.2."], "values": {"volume_Å3_per_atom": 13.35, "density_g_per_cm3": 3.86, "formation_energy_eV_per_atom": -2.235, "band_gap_eV": 0.48, "least_direct_gap_eV": 0.51, "magnetic_order": "antiferromagnetic", "net_spin_moment_μB_per_formula_unit": 0.0, "largest_atomic_spin_moment_μB": 2.46}, "structure": {"cell": {"a": 4.056}, "sites": [["K", "1a", 0, 0, 0], ["Co", "1b", 0.5, 0.5, 0.5], ["F", "3c", 0, 0.5, 0.5]], "relaxed_in": "vdW-DF-cx", "starting_structure": "a measured one from the Crystallography Open Database", "before_relaxation": {"space_group": "Pm-3m", "cell": {"a": 4.071}, "sites": [["K", "1a", 0, 0, 0], ["Co", "1b", 0.5, 0.5, 0.5], ["F", "3c", 0, 0.5, 0.5]]}}, "measured": ["Measured at an unlisted temperature: a = 4.071 Å (Knox, Acta Crystallographica 14, 583, 1961; COD 2310428). The relaxed volume is 1.1% smaller."], "notes_on_the_results": {"notes": ["Relaxed KCoF₃: space group Pm-3m, 5 atoms in the primitive cell, 13.35 Å³ per atom, 3.86 g/cm³", "Neighbours: K has 12 F at 2.87 Å [KF₁₂ cuboctahedron]. Co has 6 F at 2.03 Å [CoF₆ octahedron]. F has 2 Co at 2.03 Å (180° apart) and 4 K at 2.87 Å. The shortest K–Co distance is 3.51 Å.", "Formation energy: −2.235 eV per atom, from bcc K (space group Im-3m), ferromagnetic hcp Co (space group P6_3/mmc) and F₂ molecules.", "Magnetism: antiferromagnetic, with no net moment. Spins are opposed in all of the Co–Co pairs at 4.06 Å and in none at 5.74 Å. The spins form alternating (111) layers, 2.3 Å apart. The pairs that F bridges at over 140° are Co–F–Co at 4.06 Å (180°), all opposed. The moments within atomic spheres, whose radii are about 0.4 of each atom's shortest bond and so grow with it, are Co ±2.46 μB.", "This is the lowest state found from 19 collinear starts. On one structure close to the final one, rougher runs with fewer k-points give the states these energies in meV per Co, by the share of Co–Co pairs that are opposed: this order (all at 4.06 Å), −122; 2/3 at 4.06 Å, −32; 1/3 at 4.06 Å, −32; parallel, 0. With each relaxed and with the full k-points, this state lies 120 meV per Co below parallel spins. In the list, the states at −32 and 0 are metals.", "The starting symmetry leaves electrons in a partly filled degenerate level, so strains that split it were tried too, and led to this state. Parallel spins weren't found with it split alike, so the difference between the two isn't a coupling of spins alone, and isn't counted as one.", "Band gap (vdW-DF-cx): 0.48 eV, indirect. The least direct gap is 0.51 eV. That is in the zone of the magnetic cell, which is twice as large as the crystal's primitive cell and folds its bands."]}, "run_times": {"this_calculation": ["VASP, vdW-DF-cx single point, 23 runs: from 13 s (5 atoms, 256 k-points, light settings) to 2.6 min (10 atoms, 196 k-points, spin-polarised) on 16 vCPUs, summing to 23 min.", "VASP, vdW-DF-cx single point (20 atoms, 64 k-points, spin-polarised, light settings): 5.6 min on 32 vCPUs (AMD EPYC).", "The learned potential PET-OMat, finite-difference Hessian to precondition DFT's relaxation, 6 runs: from 8 s to 15 s (both of those: 10 atoms) on 4 vCPUs (Intel Xeon), summing to 65 s.", "VASP, vdW-DF-cx relaxation, 6 runs (spin-polarised): from 78 s (5 atoms, 250 k-points, 3 steps) to 29 min (10 atoms, 144 k-points, 6 steps) on 16 vCPUs, summing to 58 min.", "VASP, vdW-DF-cx single point with band energies (10 atoms, 196 k-points, bands at 124 k-points, spin-polarised): 6.1 min on 16 vCPUs (AMD EPYC).", "Together these used 26 vCPU-hours."]}}